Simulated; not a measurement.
{"formula": "SrYAu", "space_group": "P4/nmm", "property": "Bader charges", "method": {"name": "r²SCAN, with Bader's analysis of the density", "program": "our DFT code", "known_error": "In our tests on over 100 crystals, our DFT code's and VASP's mean charges of an element differed by 0.01 e in the median, and by about 0.3 e at most, in perchlorates, where our DFT code's match a calculation with all the electrons."}, "notes": ["A Bader charge is not an oxidation state: in a salt it's usually smaller, and in an alloy it also counts how the atoms share the space.", "Our own script averages the atoms' charges, and gives any maximum of the density on a bond between two like atoms of a non-metal or metalloid to those atoms.", "Electrons between the atoms, as in an electride, count as an atom's unless the density has a maximum there.", "The values leave out spin–orbit coupling."], "caution": "The crystal's structure or ground state is in some doubt; see the notes after the results.", "values": {"mean_charges_e": {"Sr": 1.25, "Y": 1.44, "Au": -2.69}, "mean_basin_volumes_Å3": {"Sr": 25.2, "Y": 19.5, "Au": 52.0}}, "structure": {"origin_choice": 2, "cell": {"a": 5.031, "c": 7.641}, "sites": [["Sr", "2c", 0.25, 0.25, 0.3789], ["Y", "2a", 0.75, 0.25, 0], ["Au", "2c", 0.25, 0.25, 0.8019]], "relaxed_in": "r²SCAN", "starting_structure": "a calculated one from the Alexandria database"}, "ground_state": {"method": "r²SCAN", "program": "our DFT code", "energy_above_hull_meV_per_atom": 69, "magnetic_order": "ferromagnetic", "kind_of_order_is_decided_in_this_method": false}, "notes_on_the_results": {"notes": ["The remaining notes are on the crystal's structure and ground state.", "The magnetic order is undecided, since the lowest states are too close to rank with confidence. DFT often gives a metal weak moments that the real one lacks, so this one's may not be real."]}, "run_times": {"this_property": ["Our DFT code, r²SCAN single point with Bader charges (6 atoms, 490 k-points, spin-polarised): 64 s on 4 vCPUs (AMD EPYC)."]}}